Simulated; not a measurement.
{"formula": "NaSmSe2", "space_group": "R-3m", "property": "self-trapping of a carrier as a small polaron", "of": {"carrier": "electron"}, "method": {"name": "r²SCAN+rVV10 supercell at one k-point, searched from several distortions in PBEsol, with the carrier's self-interaction avoided by taking its energy from an orbital of the distorted, neutral cell and its forces from a run with a twentieth of it", "program": "VASP 6.6.1, with our DFT code for the permittivities", "known_error": "In 34 cases in oxides and halides, of which only three were free holes, it agreed with measurement on whether a carrier traps itself."}, "notes": ["A starting distortion around a single atom was calculated for Sm, and for no other element. The 4f shell of Sm is frozen, so the electron can't go into it here. If it does in the real crystal, it is trapped more deeply.", "The remaining notes are on the crystal's structure and ground state.", "Sm is calculated as trivalent, with its 4f electrons held in the core, so their moment and levels are left out. Its PAW file is pslibrary's, regenerated with an added f projector that was set by agreement with VASP.", "Sm's empty 4f level may really lie below the conduction band, and narrow the gap.", "The gap in r²SCAN+rVV10 is usually too narrow, unless a real 4f level lies inside it."], "structure": {"cell": {"a": 4.191, "c": 20.617}, "sites": [["Na", "3a", 0, 0, 0], ["Sm", "3b", 0, 0, 0.5], ["Se", "6c", 0, 0, 0.2458]], "relaxed_in": "r²SCAN+rVV10", "starting_structure": "a calculated one from the Materials Project"}, "values": {"trapping_energy_eV": 0.0}, "ground_state": {"method": "r²SCAN+rVV10", "program": "our DFT code", "energy_above_hull_meV_per_atom": 0, "magnetic_order_without_4f_moments": "none"}, "notes_on_the_results": {"notes": ["The supercell has 48 atoms, and its images lie 11.1 Å apart. In that cell, at one mean-value k-point, away from Γ, VASP relaxed two starting distortions with PBEsol, in which none bound the electron, and then the likeliest of them with r²SCAN+rVV10. In r²SCAN+rVV10, at that k-point, the undistorted cell's lowest empty orbital is 81% on Sm and 19% on Se, counting only what lies within spheres about the atoms, which would miss much of it if it is s-like.", "No self-trapped electron was found. From the likeliest starting structure it spread too far to count as localised in both functionals, even when the forces that it exerts on the atoms were artificially increased. So the trapping energy is given as 0. A large polaron, wider than the cell, isn't ruled out.", "The remaining notes are on the crystal's structure and ground state.", "An estimate puts this formula's other structure higher. It rests on a stored DFT result in VASP's r²SCAN+rVV10, shifted by a fit to the scale of our DFT code's r²SCAN+rVV10. Only the shift depends on a structure that a learned potential relaxed."]}, "run_times": {"this_property": ["Our DFT code, r²SCAN single point, 2 runs (4 atoms): 6 s (108 k-points) and 8 s (392 k-points) on 4 vCPUs (AMD EPYC).", "Our DFT code, r²SCAN single point with band energies, 2 runs (4 atoms, 108 k-points): 6 s (bands at 9 k-points) and 9 s (bands at 68 k-points) on 4 vCPUs (AMD EPYC).", "Our DFT code, r²SCAN DFPT Γ-point phonons, permittivity and Born charges with their ground state (4 atoms, 196 k-points, 256-point k-mesh for the field's response in a reduced basis, 1,944-point k-mesh for the sum of the electric susceptibility): 4.8 min on 4 vCPUs (AMD EPYC)."]}}